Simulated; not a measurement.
{"title": "Later ligand exchange, on amorphous InGaZnO₄ with 6.9 OH per nm²: first AlEt₃ monomer binds at O–H and loses Et as C₂H₆; and in this step the grafted group loses Et as C₂H₆ to another O–H", "sort": "later ligand exchange", "process": "Steps of this sort occur in a precursor's half-cycle of atomic layer deposition. These molecules and this surface are one of many combinations that were calculated for comparison, and need not be a working process.", "equation": "O–H* + O–AlEt₂* → (O)₂AlEt* + C₂H₆", "notation": "A star marks what is bound to the surface. The atoms before a grafted atom count the surface's hydrogens that its ligands have taken, and it may be bonded to more. Et is ethyl.", "surface": "amorphous InGaZnO₄ with 6.9 OH per nm², carrying the product of O–H* + AlEt₃ → O–AlEt₂* + C₂H₆. Its Al atom is bonded to one O and one OH of the face's own", "molecules": ["AlEt₃, triethylaluminium", "C₂H₆, ethane"], "series": [{"series": "on several surfaces: first AlEt₃ monomer binds at X–H and loses Et as C₂H₆; and in this step the grafted group loses Et as C₂H₆ to another X–H", "what_changes": "the surface", "here": "amorphous InGaZnO₄ with 6.9 OH per nm²"}, {"series": "on amorphous InGaZnO₄ with 6.9 OH per nm²: first MEt₃ binds at O–H and loses Et as C₂H₆; and in this step the grafted group loses Et as C₂H₆ to another O–H", "what_changes": "the central atom M", "here": "Al"}, {"series": "on amorphous InGaZnO₄ with 6.9 OH per nm²: first AlL₃ binds at O–H and loses L as HL; and in this step the grafted group loses L as HL to another O–H", "what_changes": "the ligand L", "here": "Et"}, {"series": "on amorphous InGaZnO₄ with 6.9 OH per nm²: AlEt₃ monomer loses one Et after another, the first as it arrives from the gas", "what_changes": "the number of ligands already lost", "here": 1}], "method": {"slab": "The slab was cut from a glass that the learned potential PET-MAD-S 1.6 quenched from the melt, and that r²SCAN+rVV10 relaxed to zero stress. Its lower part is held, and carries three split water molecules. That potential placed the water, and annealed the slab, and r²SCAN+rVV10 then chose among several forms. This is one patch of 1.2 nm² of one glass, whose sites differ from each other and from other patches'. For this record DFT relaxed all but the 49 held atoms of the slab's 119 (AlGa₁₂In₁₂Zn₁₂C₄H₂₃O₅₅), in a periodic cell of 10.83 by 10.76 Å at 88° (1.16 nm²) that is 27.5 Å high.", "dft": "Plane-wave PAW DFT in our DFT code, with a cutoff of 540 eV (around which the plane waves fade out), the Γ point alone, Gaussian smearing of 0.01 eV and a dipole correction. Each gas is one molecule in a box, at the same cutoff. Structures were converged on r²SCAN+rVV10's own forces, to 0.03 eV/Å unless a doubt says otherwise, by our optimiser, in which a learned potential only chooses the next point. Each energy is then a single point with a search for lower electronic states, magnetic ones included. The values in HSE06-D3(BJ), rev-vdW-DF2 and RPBE are such single points on r²SCAN+rVV10's structures, and not those methods' own minima or saddles. RPBE has no dispersion term, so can put a state that dispersion binds, as it does a large adsorbed molecule, far too high.", "search": "Paths were searched with the potential PET-MAD (PET-MAD-S 1.6, learned from r²SCAN without spin), with D3(BJ) added. From 14 choices of reacting atoms it relaxed 276 poses with the bonds half made, tried to climb from 35 of them to saddles, and drove the bonds from 20 other starts, and found 47 paths, repeats included. The choices were of these sorts: at an OH bonded to one Al and one In, with that group's own hydrogen; at an OH bonded to one Ga and one In, with that group's own hydrogen; at an OH bonded to one Ga, with that group's own hydrogen; at an OH bonded to one Al and one In, with the proton of a neighbour, an OH bonded to one Ga and one In; at an O atom bonded to one Ga, one In and one Zn, with the proton of a neighbour, an OH bonded to one Ga. A second learned potential made 186 further searches for saddles. 10 of the lowest paths were then tried in DFT. The record gives one that runs downhill from the gas if there is one, and otherwise the lowest, preferring those without side reactions. Each saddle has a negative curvature in DFT, and was followed down on both sides. A lower path, or another reaction altogether, may exist.", "zero_point_terms": "They are harmonic, from the vibrations of 18 atoms at and around the reacting bonds, with all the others held. Each is for r²SCAN+rVV10's own states, and needn't suit a method whose value is between others.", "warnings": "The optimiser's points go through the program's interface for dynamics, which can warn of a trajectory's energy whenever the search jumps to an unrelated structure. A real change of electronic state at a given structure shows against its single point, and is then listed as a doubt."}, "known_errors": ["This sort of step missed our check against measurements. Against 4 measured apparent activation energies, of silanes with silica's OH and of water with Al–CH₃, with zero-point terms added, r²SCAN+rVV10 was off by 0.27 eV on average (31% of their mean size), and too low in 2. On the same structures the error was 0.26 eV (30%) in HSE06-D3(BJ), 0.28 eV (33%) in rev-vdW-DF2, 0.48 eV (56%) in RPBE. Of 5 differences over 0.3 eV between those cases, r²SCAN+rVV10 had the right sign in 3, and was off by 0.45 eV (55%) on average. One reference was measured in supercritical CO₂, and one is our slope through two measured rates. No barrier of a metal precursor, or on a nitride, was checked. As a rough test of energies, one molecule's ligand exchanges in r²SCAN+rVV10 released this share of a whole cycle's measured heat, which includes the film's condensation: 72% for Al₂O₃.", "In 97 random steps of this kind, searched with one potential, a second search with twice the tries found a path more than 0.1 eV lower, or one with no barrier, in 16, where barriers averaged 0.9 eV. Three slower ones hadn't ended, and neither search can find a mechanism that wasn't among its routes.", "On our structures, mostly of non-metals, VASP's single points repeated 133 of r²SCAN+rVV10's barriers to 0.008 eV on average (1% of their mean size), and 159 reaction energies to 0.012 eV (1%). A finer k-mesh moved such values by under 0.01 eV on average (under 1%), and by 0.17 eV at most.", "Energies are electronic ones, extrapolated to no smearing, with no zero-point, thermal or entropy terms and no spin–orbit coupling. They hold for this slab and coverage, and the slab's size wasn't varied for this case."], "doubts": ["Some of these results are doubtful; see the notes after them."], "reacting_bonds": {"site_and_mechanism": "at an OH bonded to one Al and one In, with the proton of a neighbour, an OH bonded to one Ga and one In", "bonds_to_form": ["H96–C107"], "bonds_to_break": ["O82–H96", "Al105–C107"]}, "outcome": "One saddle was found on the path. After that the atoms had to be dragged into the product's bonding, and fell out of it when they were let go, so the path's end is no minimum. The path's end lies 0.04 eV above the saddle, so the whole step needs more than its barrier. The path's largest rise is from the path's start to the products apart.", "values": [{"quantity": "barrier, for a part of the step", "definition": "The energy of the saddle less that of the path's start. In rev-vdW-DF2 and RPBE, another of the path's saddles or minima gives a larger value, which is the one given.", "eV": {"r²SCAN+rVV10": 0.96, "HSE06-D3(BJ)": 1.02, "rev-vdW-DF2": 0.85, "RPBE": 1.21}, "agreement": "The slab's 3 methods with dispersion span 0.17 eV, or 18% of r²SCAN+rVV10's value.", "zero_point_term_to_add_eV": {"r²SCAN+rVV10": -0.1}}, {"quantity": "largest rise", "definition": "Each method's own largest rise from one state to a later one, between the reactants and the products, among the states that it calculated. In r²SCAN+rVV10 it's from the path's start to the products apart.", "eV": {"r²SCAN+rVV10": 1.18, "HSE06-D3(BJ)": 1.23, "rev-vdW-DF2": 0.88, "RPBE": 1.21}, "agreement": "The slab's 3 methods with dispersion span 0.35 eV, or 30% of r²SCAN+rVV10's value.", "zero_point_term_to_add_eV": {"r²SCAN+rVV10": -0.02}}, {"quantity": "reaction energy", "definition": "The energy of the products apart less that of the surface before the step. It's negative where the step releases energy. The surface after was relaxed from this path's end, and may not be in its lowest form.", "eV": {"r²SCAN+rVV10": 1.1, "HSE06-D3(BJ)": 1.23, "rev-vdW-DF2": 0.88, "RPBE": 0.58}, "agreement": "The slab's 3 methods with dispersion agree on the sign, and span 0.35 eV, or 32% of r²SCAN+rVV10's value. RPBE, without dispersion, has the same sign as r²SCAN+rVV10.", "zero_point_term_to_add_eV": {"r²SCAN+rVV10": -0.01}}, {"quantity": "reaction energy to the lowest product found", "definition": "The same equation's energy, to the lowest product of a separate search over sites and conformers, which a learned potential proposed and DFT relaxed. No path to that product was calculated. This case's series take this value. Its route or site, before it relaxed: at an OH bonded to one Ga, with that group's own hydrogen. In it O97 is bonded to Al105 and Ga83; Al105 is bonded to O97, O100, O76 and C107.", "eV": {"r²SCAN+rVV10": -0.54, "HSE06-D3(BJ)": -0.32, "rev-vdW-DF2": -0.65, "RPBE": -0.83}, "agreement": "The slab's 3 methods with dispersion agree on the sign, and span 0.33 eV, or 61% of r²SCAN+rVV10's value. RPBE, without dispersion, has the same sign as r²SCAN+rVV10."}], "notes": ["Where two minima follow each other on the path, the saddle between them wasn't located. They can differ in conformation or in bonding.", "No rate is given, since the barrier or the vibrations that were calculated don't support one."], "states": {"about": "All of these are r²SCAN+rVV10's, unless a key names another method. An atom's number is its place in the cell, and a bonded neighbour is any atom within about 1.3 times the sum of the covalent radii, which at a saddle can be a mere contact. Energies count from the surface before the step, with any arriving gas far away. An imaginary wavenumber is from DFT's curvature along a direction that the optimiser's model gave, so its size is a lower limit. Stiff vibrations are the harmonic ones above 1300 cm⁻¹, of the atoms around the reacting bonds alone. A slab's gap and edges are those of the whole thin slab at its k-points, surface states and underside included, so they aren't the material's own. Where a molecule has no bound empty level, its LUMO is a state of its box. The dipole is the whole cell's, and is positive where its positive end is on top.", "in_order": [{"state": "the surface before the step", "is": "a minimum", "energy_eV": 0.0, "lengths_Å": {"H96–C107": 3.34, "O82–H96": 0.96, "Al105–C107": 1.98}, "bonded_neighbours_Å": {"O82": "H96 0.96, Ga84 1.92, In63 2.10", "H96": "O82 0.96", "Al105": "O76 1.81, O100 1.86, C114 1.97, C107 1.98", "C107": "H112 1.10, H111 1.10, C106 1.54, Al105 1.98"}, "bader_charges_e": {"O82": -1.26, "H96": 0.6, "Al105": 2.46, "C107": -0.65}, "gap_eV": {"r²SCAN+rVV10": 1.18, "HSE06-D3(BJ)": 2.07}, "band_edges_from_the_vacuum_eV": {"r²SCAN+rVV10": {"highest_filled": -5.5, "lowest_empty": -4.32}, "HSE06-D3(BJ)": {"highest_filled": -6.1, "lowest_empty": -4.02}}, "dipole_e_Å": -0.6}, {"state": "the path's start", "is": "a minimum", "energy_eV": -0.08, "lengths_Å": {"H96–C107": 3.03, "O82–H96": 0.96, "Al105–C107": 1.98}, "bonded_neighbours_Å": {"O82": "H96 0.96, Ga84 1.91, In63 2.11", "H96": "O82 0.96", "Al105": "O76 1.81, O100 1.87, C114 1.97, C107 1.98", "C107": "H111 1.10, H112 1.10, C106 1.54, Al105 1.98"}, "bader_charges_e": {"O82": -1.25, "H96": 0.6, "Al105": 2.46, "C107": -0.64}, "gap_eV": {"r²SCAN+rVV10": 1.28, "HSE06-D3(BJ)": 2.18}, "dipole_e_Å": -0.49, "other_bonds_since_the_reactants": "Ga58–O67 formed"}, {"state": "the saddle", "is": "a saddle", "energy_eV": 0.88, "lengths_Å": {"H96–C107": 1.33, "O82–H96": 1.34, "Al105–C107": 2.14}, "angles_deg": {"O82–H96–C107": 166, "Al105–C107–H96": 73}, "imaginary_wavenumber_per_cm": 1033, "bonded_neighbours_Å": {"O82": "Ga84 1.86, In63 2.03", "H96": "C107 1.33", "Al105": "O76 1.76, O100 1.80, C114 1.95, C107 2.14", "C107": "H112 1.09, H111 1.10, H96 1.33, C106 1.53, Al105 2.14"}, "bader_charges_e": {"O82": -1.24, "H96": 0.41, "Al105": 2.48, "C107": -0.59}, "gap_eV": {"r²SCAN+rVV10": 2.17, "HSE06-D3(BJ)": 3.11}, "dipole_e_Å": -0.33}, {"state": "intermediate 1", "is": "a minimum", "energy_eV": 0.48, "lengths_Å": {"H96–C107": 1.11, "O82–H96": 2.39, "Al105–C107": 2.5}}, {"state": "the path's end", "is": "no minimum, but the point to which the atoms were dragged", "energy_eV": 0.92, "lengths_Å": {"H96–C107": 1.09, "O82–H96": 3.75, "Al105–C107": 3.77}, "other_bonds_since_the_reactants": "Ga58–O67 formed"}, {"state": "the surface after the step", "is": "a minimum", "stiff_vibrations_per_cm": [1445, 3011, 3065, 3907], "bonded_neighbours_Å": {"O82": "Ga84 1.82, In63 1.97", "Al105": "O76 1.70, O100 1.73, C114 1.93"}, "bader_charges_e": {"O82": -1.22, "Al105": 2.44}, "gap_eV": {"r²SCAN+rVV10": 2.01, "HSE06-D3(BJ)": 3.06}, "band_edges_from_the_vacuum_eV": {"r²SCAN+rVV10": {"highest_filled": -5.69, "lowest_empty": -3.69}, "HSE06-D3(BJ)": {"highest_filled": -6.43, "lowest_empty": -3.37}}, "dipole_e_Å": -0.18, "other_bonds_since_the_reactants": "Ga58–O67 formed"}, {"state": "the leaving gas", "is": "a molecule of C₂H₆", "lengths_Å": {"H96–C107": 1.09}, "bonded_neighbours_Å": {"H96": "C107 1.09", "C107": "H111 1.09, H112 1.09, H96 1.09, C106 1.52"}, "bader_charges_e": {"H96": -0.02, "C107": 0.06}, "homo_lumo_gap_eV": {"r²SCAN+rVV10": 8.37, "HSE06-D3(BJ)": 8.77}}]}, "structures": {"about": "Positions in Å of the reacting groups and the atoms that hold them, with the vacuum along +z. The slab is periodic in its plane, so two bonded atoms may be printed a cell apart. The minima and saddles are r²SCAN+rVV10's.", "the path's start": "In63 1.80 2.88 16.19; O76 3.78 3.59 16.27; O82 0.55 4.27 17.17; Ga84 0.05 5.37 15.69; H96 0.79 4.73 17.98; O100 2.64 2.33 18.13; Al105 4.09 3.51 18.06; C106 3.33 6.39 17.94; C107 3.63 5.24 18.91; H108 2.42 6.21 17.36; H109 3.19 7.35 18.46; H110 4.13 6.52 17.22; H111 4.49 5.52 19.53; H112 2.80 5.14 19.63; C114 5.78 2.63 18.54", "the saddle": "In63 1.66 2.81 16.09; O76 3.73 3.46 16.27; O82 0.95 4.34 17.22; Ga84 0.19 5.36 15.87; H96 2.01 4.59 18.00; O100 2.53 2.04 18.06; Al105 3.77 3.34 18.03; C106 3.69 6.24 18.09; C107 2.91 5.14 18.81; H108 3.08 6.63 17.27; H109 3.94 7.07 18.75; H110 4.62 5.88 17.65; H111 3.48 4.74 19.67; H112 2.03 5.55 19.32; C114 5.51 3.00 18.84", "the surface after the step": "In63 1.64 2.90 16.18; O76 3.81 3.34 16.27; O82 0.86 4.36 17.26; Ga84 0.14 5.36 15.91; O100 2.75 1.93 18.16; Al105 4.22 2.76 17.82; C114 5.93 2.83 18.72"}, "notes_on_the_results": {"doubts": ["By the path's start, Ga58–O67 formed too. The equation doesn't show that, and the energies include it.", "This path's product lies 1.6 eV above the lowest that was found in r²SCAN+rVV10, so the rise to it is this path's alone, and the step's may be far lower."]}, "run_times": ["search for the lowest product with the learned potential PET-MAD and D3(BJ), 2 runs (119 to 127 atoms): 871 to 1,367 s each on 16 vCPUs (AMD EPYC).", "first guesses at the step's saddles with the learned potential PET-MAD and D3(BJ), 2 runs (119 to 127 atoms): 481 to 557 s each on 16 vCPUs (AMD EPYC, Intel Xeon).", "relaxations with a learned potential, and not DFT, 2 runs (111 to 119 atoms): 25 to 56 s each on one shared H100.", "checks of the proposed structures with the learned potential PET-MAD and D3(BJ), 3 runs (119 to 127 atoms): 56 to 270 s each on 8 vCPUs (AMD EPYC, Intel Xeon).", "r²SCAN+rVV10 relaxation in our DFT code, with the learned potential PET-MAD choosing the steps, 12 runs (105 to 119 atoms): 38 to 155 s each on 16 vCPUs (AMD EPYC, Intel Xeon).", "r²SCAN+rVV10 single point in our DFT code, with a search for lower electronic states, 17 runs (105 to 119 atoms): 48 to 235 s each on 16 vCPUs (AMD EPYC, Intel Xeon).", "r²SCAN+rVV10 relaxation of a molecule in our DFT code, with the learned potential PET-MAD choosing the steps, 3 runs (8 to 22 atoms): 15 to 64 s each on 8 vCPUs (AMD EPYC, Intel Xeon).", "r²SCAN+rVV10 single point of a molecule in our DFT code, with a search for lower electronic states, 3 runs (8 to 22 atoms): 35 to 55 s each on 8 vCPUs (AMD EPYC, Intel Xeon).", "search for the step's paths with the learned potential PET-MAD and D3(BJ) (119 atoms): 5,272 s on 16 vCPUs (Intel Xeon).", "searches for saddles and their ends with a learned potential, and not DFT, 3 runs (119 atoms): 28 to 317 s each on one shared H100.", "turning groups about their bonds, with no energies: 2 s on 4 vCPUs (AMD EPYC).", "r²SCAN+rVV10 search for saddles and their ends in our DFT code, with the learned potential PET-MAD choosing the steps (119 atoms): 4,096 s on 16 vCPUs (Intel Xeon).", "rev-vdW-DF2 single point in our DFT code, with a search for lower electronic states, 2 runs (111 to 119 atoms): 50 to 88 s each on 16 vCPUs (AMD EPYC, Intel Xeon).", "RPBE single point in our DFT code, with a search for lower electronic states, 2 runs (111 to 119 atoms): 42 to 47 s each on 16 vCPUs (AMD EPYC).", "HSE06-D3(BJ) single point in our DFT code, with a search for lower electronic states, 2 runs (111 to 119 atoms): 15 s each on one H100.", "ωB97M-V single point in our DFT code, with a search for lower electronic states (111 atoms): 26 s on one H100.", "rev-vdW-DF2 single point of a molecule in our DFT code, with a search for lower electronic states (8 atoms): 26 s on 8 vCPUs (Intel Xeon).", "RPBE single point of a molecule in our DFT code, with a search for lower electronic states (8 atoms): 13 s on 8 vCPUs (Intel Xeon).", "HSE06-D3(BJ) single point of a molecule in our DFT code, with a search for lower electronic states (8 atoms): 30 s on 8 vCPUs (Intel Xeon).", "rev-vdW-DF2 single points on 3 structures in our DFT code, with a search for lower electronic states (119 atoms): 193 s on 16 vCPUs (AMD EPYC).", "RPBE single points on 3 structures in our DFT code, with a search for lower electronic states (119 atoms): 122 s on 16 vCPUs (AMD EPYC).", "HSE06-D3(BJ) single points on 3 structures in our DFT code, with a search for lower electronic states (119 atoms): 43 s on one H100.", "r²SCAN+rVV10 force constants by finite differences in our DFT code, 4 runs (111 to 119 atoms): 860 to 1,677 s each on 16 vCPUs (AMD EPYC, Intel Xeon).", "r²SCAN+rVV10 force constants by finite differences in our DFT code (8 atoms): 253 s on 8 vCPUs (Intel Xeon)."]}